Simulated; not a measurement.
{"formula": "Bi2MgSnO6", "space_group": "P2_1/c", "property": "band gap", "method": {"name": "HSE06, without phonons or spin–orbit coupling, but for the values that name the coupling", "program": "dft", "known_error": "In our tests on 56 compounds of Tl, Pb or Bi, HSE06 without spin–orbit coupling missed the measured gap by 0.5 eV on average, and was usually too wide."}, "notes": ["HSE06's band edges were sought on its k-mesh, at points where the ground state's bands lie at or near their edges, and where its own levels pointed to a narrower gap. So a place that symmetry doesn't fix is usually taken from those bands, and is only rough.", "The change that spin–orbit coupling makes to the gap is from HSE06 made self-consistent with it.", "In our tests on 16 gaps under 4 eV, HSE06 with the coupling was 0.2 eV narrower than measured on average, and it can be 1 eV narrower in an ionic crystal.", "Coordinates of k are in the reciprocal axes of the conventional cell."], "structure": {"cell": {"a": 5.509, "b": 5.831, "c": 9.649, "beta": 124.54}, "sites": [["Bi", "4e", 0.2411, 0.0447, 0.7501], ["Mg", "2a", 0, 0, 0], ["Sn", "2d", 0.5, 0, 0.5], ["O", "4e", 0.1373, 0.1877, 0.4504], ["O", "4e", 0.2681, 0.6962, 0.4483], ["O", "4e", 0.3621, 0.0341, 0.2512]], "relaxed_in": "r²SCAN", "starting_structure": "a calculated one from the Alexandria database"}, "values": {"band_gap_eV": 4.04, "gap_type": "indirect", "valence_top_at": "near k = (0.19, 0.4, −0.18)", "conduction_bottom_at": "near k = (0.3, 0.01, 0.02)", "least_direct_gap_eV": 4.17, "least_direct_gap_at": "near k = (0.3, 0.01, 0.02)", "band_gap_with_spin_orbit_eV": 3.5, "least_direct_gap_with_spin_orbit_eV": 3.63}, "ground_state": {"method": "r²SCAN", "program": "dft", "energy_above_hull_meV_per_atom": 41, "band_gap_eV": 3.38, "band_gap_with_spin_orbit_eV": 2.85, "magnetic_order": "none"}, "run_times": {"this_property": ["HSE06 single point with band energies, 2 runs (20 atoms): 16 s (18 k-points, bands at 3 k-points) and 20 s (24 k-points, bands at 7 k-points) on 16 vCPUs (AMD EPYC).", "HSE06+SOC single point with band energies (20 atoms, 18 k-points, bands at 3 k-points): 63 s on 32 vCPUs (AMD EPYC).", "Together these used 43 vCPU-minutes."]}}